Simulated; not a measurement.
{"film": "amorphous In₂O₃", "defect": "one added H", "method": "Plane-wave PAW DFT in VASP 6.6.1, with the potentials In_d, Ga_d_GW, Zn, O and H, at 450 eV, in a periodic amorphous cell of about 72 metal atoms, made self-consistent at the one k-point (¼, ¼, ¼). Each run begins with a rough one in PBEsol, which in a charged cell gives a BRMIX warning, as it starts from neutral atoms. Every run is a single point at a structure that r²SCAN relaxed in our DFT code, in a cell that a learned potential had quenched. A defect's structure is a minimum from a search about one site. It needn't be the lowest there, nor its charge the stable one. The cell has one defect for about 100 O, and a uniform background cancels any charge. Its O are matched to the perfect film's by the least movement, which also names any vacant site, and a distance from the defect is from the nearest of that site and its H. r²SCAN and LAK are meta-GGAs, and HSE06 is a screened hybrid. A shift is a core electron's binding energy, as XPS sees it, less its element's mean in the perfect cell. An initial-state shift has no hole, and is that of the depth of r²SCAN's 1s level, for the metals too. A shift with the hole comes from the cost in total energy of taking an electron from one atom's O 1s, In 3d, Ga 2p or Zn 2p shell and out of the cell, while the valence electrons relax, without spin, and the atoms and the other core electrons are held. That cost less the 1s level's depth is set against its mean over eight O, or two atoms of that metal, drawn at random from the perfect cell, and the difference is added to the initial-state shift. A defect's cell is aligned with the perfect one on the levels of the half of the atoms that lie furthest from the defect. The atoms described are any hydroxyl's O, the nearest metal to any H on metal and, where electrons are trapped, the nearby metal or pair of metals whose spheres gain most s electrons in r²SCAN. Beside an H, those must also match the metals that hold the electrons in our DFT code. If that leaves no O or no metal, the most changed one is added, which is that within 4 Å whose 1s level the defect moves most, up or down. In, Ga and Zn count as bonded to O within 2.65, 2.35 and 2.5 Å, and to H within 2.45, 2.2 and 2.25, and H to O within 1.3.", "film's_making": "The film is modelled by 7 cubic, periodic and stoichiometric cells of 180 atoms, with no surface and no hydrogen of their own. A learned potential cooled each from a melt, at 30 K/ps from 1,900 to 700 K, at no pressure. Most compositions were cooled more slowly, but those like this one then tend to crystallise. 5 more of this film's cells were dropped for beginning to crystallise. r²SCAN relaxed the cells to zero pressure, though a cube keeps a shear stress of about 1 GPa, and aged them: it put a vacancy (neutral, and +2) or a proton at each O, or a hydride beside each metal atom, relaxed, undid that and relaxed again, and kept any form that was over 0.04 eV lower with no O–O or metal–metal bond. A wider search can still find lower ones. A sputtered or ALD film isn't made so, and its structure may differ.", "known_errors": "An initial-state shift can have the wrong sign beside a defect: in our first 450 or so defects, r²SCAN's hole added 0.4 to 1.0 eV at a hydroxyl, and took 0.3 to 1.0 eV from a metal with trapped electrons, 0.2 ± 0.1 from a hydride's metal and 0.1 ± 0.2 from an O beside a vacancy. Beside a charged defect that was alone, with no free carriers, the shifts would be roughly 0.2 eV higher for each positive charge and lower for each negative one, which can be 100% of them, and that isn't added. The few drawn atoms leave the zero of the shifts with a hole unsure by about 0.04 eV, or 8% of a shift of 0.5 eV. In five defects' cells, a cutoff of 600 eV or four k-points moved r²SCAN's shifts by at most 0.01 eV, or 2% of their mean size. Between gases, such shifts were within about 5% of those of PySCF with all electrons, though each metal had only two or three gases. No larger cell was tried, and no second code has repeated a film.", "lab_check": "Against hydroxyls' measured O 1s shifts in eight crystalline hydroxides and oxyhydroxides, r²SCAN's were 14% (0.16 eV) off on average, mostly too small, which passes our bar of 25%. LAK's and HSE06's were 12% off. In amorphous InGaZnO₄, ZnGa₂O₄ and ZnAl₂O₄, seven separations of O 1s from a metal's line, less the same in that metal's own oxide, were 92% (0.23 eV) off in r²SCAN, which misses that bar, though the sources themselves scatter by 0.1 to 0.3 eV. The shifts of metal–metal bonds in GaSe and InSe had the right sign and were 33% too small, but are too few for a test. No shift at a vacancy or a hydride was checked.", "series": "XPS shifts: added H atoms in amorphous In₂O₃", "cell": {"name": "cell 6, site 176", "atoms_with_no_defect": "In72 O108", "side_Å": 13.45, "film's_density_g/cm³": 6.77}, "charge": "+1", "hydrogen_is": "a hydroxyl", "atoms_within_4_Å_of_the_defect_or_described_below,_by_their_numbers_in_this_cell,_xyz_in_Å": "H 180: 0.00 0.00 0.00; O 176: -0.39 -0.76 -0.47; O 158: 0.63 1.86 -0.49; O 97: 1.25 -0.74 1.79; In 48: -1.12 -1.72 1.26; In 42: -0.79 1.21 -1.92; In 54: 2.24 0.91 0.64; In 60: 1.31 -1.64 -1.68; O 125: -2.33 1.59 -0.16; O 143: -1.30 -0.01 2.59; O 109: 2.81 -0.42 -0.95; O 101: 0.23 -0.40 -3.08; O 174: 1.30 1.98 2.26; In 56: 0.08 3.36 0.96; O 149: -2.55 -0.03 -2.54; In 61: -2.67 1.44 1.93; O 94: -3.24 -1.40 0.76; In 7: 0.61 0.47 3.54; O 113: 2.13 -3.11 -0.11; In 23: -1.54 -1.78 -3.03; O 153: -0.09 -3.11 -2.29; In 13: -3.81 0.15 -0.75; In 58: 2.76 -2.13 1.74; O 119: -0.87 -3.76 0.59", "about_this_form": ["This form is a minimum in r²SCAN, but not in HSE06. Relaxing it in HSE06 in our DFT code led to another structure, with a move of 0.8 Å. All values here, HSE06's included, are at r²SCAN's structure."], "atoms": [{"line": "O 1s of atom 176", "is": "a hydroxyl's O", "neighbours_(and_how_many_O_each_metal_has)": "In at 2.10 Å (6 O), In at 2.27 Å (6 O), In at 2.48 Å (7 O); H at 0.973 Å", "from_the_defect_Å": 0.97, "in_the_perfect_film": "In at 2.05 Å (6 O), In at 2.14 Å (6 O), In at 2.24 Å (7 O), In at 2.57 Å (6 O)", "moved_from_there_Å": 0.33, "initial-state_shift_in_r²SCAN_eV": 1.14, "of_which_the_change_from_the_perfect_film_eV": 1.56, "shift_with_the_hole_eV": {"r²SCAN": 1.9, "LAK": 2.07, "HSE06": 1.89}}, {"line": "In 3d of atom 60", "is": "the most changed metal within 4 Å", "neighbours": "O at 2.07, 2.12, 2.16, 2.27, 2.27 and 2.30 Å; nearest metal In at 3.09 Å", "from_the_defect_Å": 2.69, "in_the_perfect_film": "O at 2.08, 2.14, 2.15, 2.18, 2.29 and 2.33 Å; nearest metal In at 3.05 Å", "moved_from_there_Å": 0.09, "initial-state_shift_in_r²SCAN_eV": 0.09, "of_which_the_change_from_the_perfect_film_eV": 0.31, "shift_with_the_hole_eV": {"r²SCAN": 0.14, "LAK": 0.17, "HSE06": 0.14}}], "other_atoms_within_4_Å": {"columns": "the atom (and its neighbours), its distance from the defect in Å, its initial-state shift in r²SCAN, and the change in that from the perfect film, in eV", "rows": ["O 158 (In4) 2.02 0.13 0.22", "O 97 (In4) 2.31 -0.11 -0.11", "In 48 (6 O) 2.40 0.25 0.24", "In 42 (7 O) 2.40 0.00 0.25", "In 54 (6 O) 2.50 -0.36 0.03", "O 125 (In4) 2.82 -0.20 0.10", "O 143 (In4) 2.90 0.19 0.11", "O 109 (In3) 3.00 -0.07 0.05", "O 101 (In4) 3.12 0.06 0.34", "O 174 (In4) 3.28 -0.11 0.05", "In 56 (6 O) 3.50 -0.02 0.08", "O 149 (In4) 3.59 0.33 0.25", "In 61 (6 O) 3.60 0.12 0.07", "O 94 (In4) 3.61 0.14 0.17", "In 7 (6 O) 3.63 0.01 -0.01", "O 113 (In4) 3.77 0.21 0.03", "In 23 (5 O, was 6 O) 3.84 0.25 0.30", "O 153 (In4) 3.86 0.12 0.26", "In 13 (6 O) 3.88 -0.09 0.09", "In 58 (5 O) 3.90 0.15 -0.04", "O 119 (In4) 3.91 0.27 0.19"]}, "initial-state_shifts_in_r²SCAN_of_the_cell's_107_O_other_than_a_hydroxyl's": {"mean_change_from_the_perfect_film_of_the_12_within_4_Å_eV": 0.14, "greatest_eV": {"here": 0.75, "at_the_same_sites_in_the_perfect_film": 0.74}, "number_over_+0.8_eV": {"here": 0, "at_the_same_sites_in_the_perfect_film": 0}}, "rough_addition_to_the_shifts_beside_the_defect_if_it_were_alone,_with_no_background_or_free_carriers,_as_a_point_charge_in_the_film's_calculated_static_permittivity_eV": 0.16, "mean_seconds_for_one_hole_on_16_vCPUs,_with_the_last_two_starting_from_r²SCAN's_orbitals": {"the start in PBEsol": 276, "r²SCAN": 445, "LAK": 644, "HSE06": 2610}, "run_times": ["r²SCAN ground state, with core levels and field gradients, in VASP, 2 runs (180 to 181 atoms): 550 to 570 s each on 16 vCPUs (AMD EPYC).", "single points with a core hole in r²SCAN, then LAK, then HSE06, in VASP, 2 runs (181 atoms): 3,837 to 4,119 s each on 16 vCPUs (AMD EPYC).", "LAK ground state, with core levels and field gradients, in VASP (181 atoms): 680 s on 16 vCPUs (Intel Xeon).", "HSE06 ground state, with core levels and field gradients, in VASP (181 atoms): 3,103 s on 16 vCPUs (Intel Xeon)."]}